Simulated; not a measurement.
{"formula": "HfRhAl", "space_group": "Pnma", "property": "optical response and colour of a metal", "method": {"name": "r²SCAN", "program": "dft", "known_error": "In our tests on 21 metals, its reflectance near 633 nm missed the measured one by 4 percentage points in the median, but by 19 to 28 in copper, TiN and AuAl₂, and in an earlier test by 38 in VN."}, "notes": ["The spectrum is that of independent particles, without local fields or spin–orbit coupling. The free electrons' damping isn't calculated, but taken as 0.1 eV. The transitions between bands are smeared by 0.1 eV, and their lifetimes, which would smooth peaks and dips, are left out.", "A reflectance is a flat surface's at normal incidence, and the colour is that of its mirror reflection in daylight. They and ε are means over polarisations. The film is free-standing and has that mean ε, and the sunlight is AM1.5G. The sphere is far smaller than the wavelength, and a value for a range is a mean over photon energy.", "The lowest plasmon is taken as the first energy at which ε₁ rises through zero with an ε₂ under 2, or under 5 if that zero is sharp. The strongest peak of energy loss can lie far higher. Over 8 eV ε₁ often grazes zero, so the plasmon can be many eV wide, and another zero could have counted. Its energy hasn't been tested against measurement."], "values": {"unscreened_plasma_energy_of_free_electrons_eV": 2.66, "least_unscreened_plasma_energy_over_polarisations_eV": 2.42, "polarisation_of_plasmon_and_onset": "along c", "lowest_plasmon_eV": 18.82, "interband_onset_eV": null, "reflectance_percent": {"450 nm": 49, "550 nm": 50, "633 nm": 54, "650 nm": 54}, "permittivity_at_633_nm": {"ε1": 1.3, "ε2": 21}, "interband_ε2": {"0.5 eV": 32, "0.75 eV": 31, "1 eV": 34, "1.25 eV": 29, "1.5 eV": 32, "2 eV": 21, "3 eV": 15, "5 eV": 7.1}, "colour_CIELAB": {"L*": 77, "a*": 2, "b*": 2, "C*": 3}, "sunlight_absorbed_by_an_opaque_piece_percent": 46, "daylight_through_a_10_nm_film_percent": 24, "width_of_hyperbolic_range_eV": 0.0, "absorption_of_a_small_sphere_in_water_um2_per_um3": {"400 to 700 nm": 14, "700 to 1350 nm": 4.1}, "mean_interband_ε2_from_800_to_2500_nm": 31}, "structure": {"cell": {"a": 6.604, "b": 4.27, "c": 7.156}, "sites": [["Hf", "4c", 0.0124, 0.25, 0.194], ["Rh", "4c", 0.3386, 0.25, 0.943], ["Al", "4c", 0.2092, 0.25, 0.6134]], "relaxed_in": "r²SCAN", "starting_structure": "a calculated one from the Open Quantum Materials Database"}, "ground_state": {"method": "r²SCAN", "program": "dft", "energy_above_hull_meV_per_atom": 50, "magnetic_order": "none"}, "notes_on_the_results": {"notes": ["The free electrons' plasma energy is 2.66 eV (2.4 along a, 2.6 along b and 2.9 along c). The plasmon is given for light polarised along c, where the crystal conducts best. That polarisation's ε₁ first rises through zero at 0.36 eV, but with an ε₂ of 50 that is too damped to count as a plasmon. The lowest zero that is sharp, or has little loss, is the plasmon at 18.82 eV.", "Up to 8 eV, the mean ε₂ of the transitions between bands has a local peak of 34 at 1.0 eV. For light polarised along c, the ε₂ of the transitions between bands is already over 1 at 0.3 eV, the lowest energy that is looked at, so no onset is given. A clear window, in which it stays under 1 just above the plasmon, is looked for only where the plasmon lies under 5 eV.", "At 633 nm, by axis, ε is −4.5 + 24i along a, 4.0 + 17i along b and 4.5 + 23i along c. Depending on the polarisation, it reflects 60% along a, 48% along b and 53% along c, a contrast of 13 points by the unrounded values.", "The absorption of a small sphere of it in water has no strong, clear peak between 0.5 and 5 eV, but rises to 62 μm² per μm³ by 5 eV. The sphere's plasmon needs ε₁ near −3.5 and a small ε₂.", "From 6.52 eV to 7.78 eV, ε₁ is negative for one polarisation and positive for another, and that is the widest of several such stretches. But to count as hyperbolic it has to be larger in size than ε₂ in both, and no such range is 0.05 eV wide. Within that stretch it comes nearest at 7.49 eV, where ε is −0.77 + 6.1i along a, −0.89 + 6.1i along b and 1.0 + 6.8i along c.", "The remaining notes are on the crystal's structure and ground state.", "The crystal lies 50 meV per atom above another structure of this formula, one from our own calculations in space group Pnma too but with its atoms arranged differently."]}, "run_times": {"this_property": ["r²SCAN single point with independent-particle optics (12 atoms, 320 k-points, 160-point k-mesh for the optics, 195 bands, k·p interpolation between the k-points): 3.8 min on 4 vCPUs (Intel Xeon)."]}}